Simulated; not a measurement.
{"formula": "CaPdSi", "space_group": "Pnma", "property": "plasma frequency and Fermi velocity", "method": {"name": "r²SCAN", "program": "The DFT code and BoltzTraP2 26.3.1", "known_error": "In our tests on 28 metals, its plasma frequencies missed the measured ones by 13% in the median and were mostly too high, most of all in the magnets Fe and FeSn, at 1.7 and 2.6 times the measured."}, "notes": ["BoltzTraP2 interpolated the bands from 1078 irreducible k-points. The sums over the Fermi surface are at 300 K, without spin–orbit coupling. The plasma frequency is Drude's, unscreened. All electrons are taken to have one mean free path λ, which isn't calculated. Correlations that make electrons heavier are left out."], "caution": "The crystal's structure or ground state is in some doubt; see the notes after the results.", "values": {"plasma_frequency_eV": 4.1, "rms_fermi_velocity_1e5_m_per_s": 5.01, "resistivity_times_mean_free_path_1e-16_ohm_m2": 15.9, "lowest_plasma_frequency_eV": 3.53, "highest_plasma_frequency_eV": 4.7, "resistivity_times_mean_free_path_along_best_axis_1e-16_ohm_m2": 12.7, "resistivity_times_mean_free_path_along_worst_axis_1e-16_ohm_m2": 20.8}, "structure": {"cell": {"a": 7.138, "b": 4.4, "c": 7.235}, "sites": [["Ca", "4c", 0.008, 0.25, 0.1897], ["Pd", "4c", 0.3171, 0.25, 0.9077], ["Si", "4c", 0.1796, 0.25, 0.5856]], "relaxed_in": "r²SCAN", "starting_structure": "a calculated one from the Alexandria database"}, "ground_state": {"method": "r²SCAN", "program": "dft", "energy_above_hull_meV_per_atom": 57, "magnetic_order": "none"}, "notes_on_the_results": {"notes": ["The plasma frequency is 4.70 eV along b, 4.00 along c and 3.53 along a, with a root mean square of 4.10. On their own k-mesh, these sums have 0.49 states per eV and atom at the Fermi level.", "The resistivity times λ is 12.7 × 10⁻¹⁶ Ω m² along b, 16.1 along c and 20.8 along a, with a harmonic mean of 15.9.", "The remaining notes are on the crystal's structure and ground state.", "Another structure of this formula, one from the Materials Project in space group P2_1/c, lies 49 meV per atom below the crystal."]}, "run_times": {"this_property": ["r²SCAN single point with band energies, 7 runs (12 atoms, 192 k-points): from 10 s (bands at 69 k-points) to 32 s (bands at 1,078 k-points) on 16 vCPUs (Intel Xeon), summing to 2.4 min.", "BoltzTraP2, band interpolation and Boltzmann transport, 4 runs (12 atoms, 8 bands): from 3 s (69 irreducible k-points) to 7 s (1,078 irreducible k-points) on 4 vCPUs (AMD EPYC), summing to 19 s.", "Together these used 40 vCPU-minutes."]}}